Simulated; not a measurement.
{"formula": "Ta2Nb2In", "space_group": "C2/m", "property": "Bader charges", "method": {"name": "r²SCAN, with Bader's analysis of the density", "program": "our DFT code", "known_error": "In our tests on over 100 crystals, our DFT code's and VASP's mean charges of an element differed by 0.01 e in the median, and by about 0.3 e at most, in perchlorates, where our DFT code's match a calculation with all the electrons."}, "notes": ["A Bader charge is not an oxidation state: in a salt it's usually smaller, and in an alloy it also counts how the atoms share the space.", "Our own script averages the atoms' charges, and gives any maximum of the density on a bond between two like atoms of a non-metal or metalloid to those atoms.", "Electrons between the atoms, as in an electride, count as an atom's unless the density has a maximum there.", "The values leave out spin–orbit coupling."], "structure": {"cell": {"a": 13.751, "b": 4.732, "c": 2.894, "beta": 95.12}, "sites": [["Ta", "4i", 0.2088, 0, 0.7981], ["Nb", "4i", 0.396, 0, 0.5674], ["In", "2a", 0, 0, 0]], "relaxed_in": "r²SCAN", "starting_structure": "a calculated one from the Alexandria database"}, "values": {"mean_charges_e": {"Ta": 0.06, "Nb": 0.2, "In": -0.53}, "mean_basin_volumes_Å3": {"Ta": 18.4, "Nb": 18.0, "In": 21.1}}, "ground_state": {"method": "r²SCAN", "program": "our DFT code", "energy_above_hull_meV_per_atom": 48, "magnetic_order": "none"}, "run_times": {"this_property": ["Our DFT code, r²SCAN single point with Bader charges (5 atoms, 1,008 k-points): 29 s on 4 vCPUs (AMD EPYC)."]}}